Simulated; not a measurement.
{"material": "amorphous N₃₉Si₃₇H₂₄ at 2.802 g/cm³", "family": "covalent amorphous films", "design": {"base": "Si", "second": "N", "second_percent": 39, "third": "H", "third_percent": 24, "fourth": null, "fourth_percent": 0, "packing": 104}, "nominal_atomic_percent": {"H": 24.0, "N": 39.0, "Si": 37.0}, "method": "One cell of this glass, which learned potentials quenched from the melt and DFT then relaxed. One cell's values scatter about the glass's. Springs hindered gas molecules from forming while it was hot, and where there is Si they also hinder any O from bonding to C or H. The density is an input. So fast a quench leaves far more dangling bonds than a real film has, and the composition may really crystallise or unmix. VASP then calculated the cells in r²SCAN+rVV10 at one k-point, without spin. A cell counts as relaxed if no force is over 0.15 eV/Å. A learned potential proposes how the ions follow a strain or a field, and directions in which it slides are pinned. That can leave one cell's modulus a fifth too high. The moduli are Voigt's averages, an upper bound. Neighbours are counted within 0.4 Å of the sum of their covalent radii but not across four-membered rings, and their means are over the atoms other than hydrogen. The mean bond length averages each kind of bond's median, and leaves out bonds to hydrogen. The formation energy is from the elements' crystals and molecules, whose runs had their own cutoff and k-meshes, with no correction. The electrons' responses are plain r²SCAN's. The spectrum is of independent electrons on a finer mesh, with the empty bands raised by HSE06's shift. The index is at 633 nm, from ε∞ in a finite field, with that spectrum's dispersion. A defect's absorption can pull a cell's index below √ε∞.", "check_against_measurements": {"summary": "Against measurements on deposited films, at their measured densities, this method's mean error, and its root-mean-square error in a change, were: Young's modulus 15% high and 31% (9 cases, and 4 with no value); index 31% high and 76% (10 cases, and 7 with no value); dielectric constant κ 4% low and 23% (13 cases, and 1 with no value). Over amorphous materials of all sorts, they were 1% high and 2% for 50 bond lengths, and 1% high and 13% for 53 coordination numbers. The index did no better than predicting no change. No formation energy or thermal conductivity was compared.", "properties": {"Young's modulus": {"bar": "missed, with an error in a change of 31%, against a bar of 22% and 143% for predicting no change", "least_change_taken_as_resolved": "37%"}, "dielectric constant κ": {"bar": "missed, with an error in a change of 23%, against a bar of 15% and 40% for predicting no change", "least_change_taken_as_resolved": "27%"}, "mean bond length": {"bar": "missed, with an error in a change of 2.7% among films, against a bar of 2% and 22% for predicting no change", "least_change_taken_as_resolved": "4%"}, "mean coordination number": {"bar": "missed, with an error in a change of 13% (15% among films), against a bar of 10% and 69% for predicting no change", "least_change_taken_as_resolved": "17%"}}, "failed": {"refractive index": "an error in a change of 76%, against a bar of 3.5% and 18% for predicting no change"}}, "atoms_in_the_cell": {"H": 29, "N": 47, "Si": 45}, "density_g_per_cm3": 2.802, "youngs_modulus_gpa": 199.057, "mean_coordination": 3.511, "mean_bond_length_angstrom": 1.753, "formation_energy_ev_per_atom": -0.689, "pressure_gpa": 6.953, "static_dielectric_constant": 7.34, "refractive_index": 2.17, "bulk_modulus_gpa": 142.625, "shear_modulus_gpa": 78.53, "electronic_dielectric_constant": 4.442, "hse06_gap_between_levels_at_gamma_ev": 2.483, "failures": [], "structure_from_the_learned_potential": {"cubic_cell_side_angstrom": 10.496, "positions_angstrom": {"H": [[2.961, 0.423, 4.525], [1.122, 4.452, 3.188], [9.573, 2.057, 3.4], [7.104, 4.98, 2.63], [0.859, 5.388, 0.933], [5.395, 6.3, 4.194], [3.862, 5.473, 5.528], [4.43, 3.022, 9.638], [4.038, 7.919, 3.249], [6.865, 8.174, 2.486], [2.43, 3.945, 4.611], [7.88, 2.092, 2.451], [8.383, 6.891, 1.808], [5.005, 8.896, 4.501], [1.529, 0.606, 6.53], [2.413, 6.941, 4.645], [9.128, 9.018, 1.715], [0.387, 0.354, 2.916], [9.227, 4.452, 3.381], [10.221, 8.89, 4.36], [1.968, 7.172, 2.284], [1.092, 9.216, 6.314], [0.138, 7.605, 1.114], [2.552, 9.807, 2.917], [0.57, 8.557, 2.669], [0.796, 7.527, 5.663], [3.057, 10.04, 6.468], [9.312, 8.644, 10.12], [7.257, 7.927, 0.241]], "N": [[4.327, 1.001, 8.161], [0.454, 7.796, 8.421], [4.942, 5.875, 0.812], [4.26, 0.731, 0.395], [3.571, 3.894, 7.44], [9.365, 0.796, 0.155], [9.483, 6.017, 10.148], [9.721, 0.814, 5.585], [4.279, 8.879, 1.026], [1.488, 10.031, 0.583], [2.963, 9.226, 8.982], [6.985, 7.627, 5.594], [9.705, 3.386, 10.019], [3.642, 5.335, 3.022], [6.493, 10.405, 5.952], [2.949, 6.715, 7.698], [7.167, 4.694, 0.033], [8.964, 9.12, 6.61], [0.446, 2.634, 7.511], [0.124, 0.057, 8.329], [2.612, 6.926, 10.336], [5.34, 0.637, 3.116], [5.375, 7.253, 9.334], [2.918, 2.226, 2.517], [1.236, 4.992, 6.224], [6.93, 10.299, 1.089], [5.859, 2.961, 7.024], [9.242, 6.182, 6.311], [8.048, 4.182, 8.017], [6.676, 1.881, 9.619], [7.18, 9.819, 8.888], [4.911, 8.685, 7.155], [8.291, 1.385, 7.615], [1.499, 1.927, 9.917], [0.56, 2.544, 1.801], [2.883, 4.065, 0.615], [5.326, 3.319, 1.788], [8.005, 10.078, 3.756], [4.805, 3.146, 4.455], [7.124, 4.725, 5.307], [5.466, 5.93, 6.946], [8.11, 2.731, 1.701], [8.014, 7.313, 8.362], [7.301, 2.095, 4.594], [1.261, 2.381, 4.861], [9.441, 3.547, 5.579], [1.405, 4.758, 8.955]], "Si": [[9.023, 2.146, 4.719], [0.146, 9.142, 7.415], [3.837, 9.934, 7.683], [3.151, 9.885, 0.092], [8.27, 7.501, 6.696], [7.658, 0.5, 10.173], [2.989, 6.908, 3.294], [4.946, 1.673, 9.636], [1.45, 2.832, 3.249], [6.678, 0.534, 4.308], [2.117, 7.695, 8.87], [9.258, 9.813, 4.927], [0.573, 3.447, 6.025], [8.622, 4.638, 9.628], [2.407, 1.271, 5.584], [2.322, 5.091, 7.542], [5.16, 4.482, 7.806], [6.181, 6.129, 5.395], [7.61, 10.343, 7.294], [4.021, 2.253, 6.998], [10.316, 5.432, 3.282], [9.967, 1.266, 7.273], [9.731, 6.474, 1.331], [6.94, 3.961, 1.587], [9.499, 7.442, 9.297], [6.284, 3.25, 5.282], [5.267, 10.314, 1.504], [0.658, 3.221, 9.09], [2.105, 2.55, 0.943], [7.801, 9.295, 2.22], [0.466, 0.474, 9.988], [1.936, 5.328, 10.477], [4.604, 7.137, 7.727], [4.172, 4.598, 1.6], [9.564, 2.388, 0.906], [5.786, 5.429, 9.862], [5.793, 8.866, 5.721], [6.908, 8.174, 9.342], [7.252, 2.613, 8.142], [4.253, 7.331, 0.292], [3.719, 4.498, 4.481], [4.611, 2.237, 2.948], [1.214, 9.806, 2.307], [0.253, 6.2, 5.452], [8.466, 4.667, 6.39]]}}, "structure_relaxed_by_dft": {"cubic_cell_side_angstrom": 10.496, "positions_angstrom": {"H": [[2.916, 0.31, 4.549], [1.296, 4.345, 3.355], [9.689, 1.917, 3.341], [6.972, 5.0, 2.63], [0.785, 5.425, 1.048], [5.371, 6.348, 4.31], [4.295, 5.174, 5.609], [4.305, 3.048, 9.735], [4.042, 7.83, 3.085], [6.87, 8.134, 2.453], [2.636, 3.777, 4.976], [7.916, 2.263, 2.53], [8.23, 6.813, 1.428], [4.988, 8.783, 4.49], [1.642, 0.671, 6.636], [2.783, 6.96, 4.886], [9.144, 8.949, 1.535], [0.338, 0.38, 2.81], [8.587, 5.474, 3.722], [0.054, 9.111, 4.373], [1.81, 7.051, 2.642], [1.175, 9.273, 6.345], [0.046, 7.605, 0.892], [2.444, 9.732, 2.918], [0.435, 8.523, 2.488], [0.958, 7.469, 5.854], [3.143, 10.019, 6.442], [9.268, 8.674, 10.065], [7.341, 7.939, 0.204]], "N": [[4.265, 1.021, 8.196], [0.474, 7.852, 8.434], [4.9, 5.946, 0.955], [4.276, 0.711, 0.391], [3.648, 3.845, 7.507], [9.343, 0.831, 0.158], [9.529, 5.975, 10.012], [9.685, 0.82, 5.605], [4.216, 8.903, 1.063], [1.47, 10.058, 0.537], [2.994, 9.211, 8.984], [6.977, 7.532, 5.643], [9.694, 3.402, 9.998], [3.63, 5.251, 3.138], [6.546, 10.316, 5.847], [2.984, 6.69, 7.746], [7.164, 4.776, 0.013], [9.039, 9.079, 6.545], [0.378, 2.672, 7.478], [0.057, 0.1, 8.319], [2.572, 6.948, 10.381], [5.389, 0.583, 3.043], [5.371, 7.322, 9.435], [2.896, 2.206, 2.466], [1.308, 4.958, 6.222], [6.951, 10.228, 1.034], [5.856, 2.438, 6.648], [9.297, 6.136, 6.364], [8.101, 4.151, 7.939], [6.629, 1.878, 9.635], [7.178, 9.855, 8.834], [4.952, 8.658, 7.173], [8.191, 1.472, 7.611], [1.475, 1.955, 9.903], [0.54, 2.578, 1.787], [2.82, 4.128, 0.671], [5.294, 3.311, 1.675], [8.111, 10.011, 3.691], [4.88, 3.029, 4.276], [7.06, 4.614, 5.348], [5.534, 5.866, 7.12], [8.112, 2.812, 1.698], [8.012, 7.352, 8.335], [7.404, 2.041, 4.395], [1.296, 2.326, 4.847], [9.491, 3.581, 5.411], [1.429, 4.756, 8.969]], "Si": [[9.098, 2.123, 4.634], [0.173, 9.185, 7.401], [3.882, 9.935, 7.697], [3.133, 9.91, 0.084], [8.315, 7.469, 6.674], [7.639, 0.53, 10.136], [3.032, 6.836, 3.431], [4.912, 1.727, 9.662], [1.431, 2.886, 3.241], [6.766, 0.474, 4.213], [2.128, 7.691, 8.875], [9.372, 9.793, 4.884], [0.593, 3.439, 5.972], [8.597, 4.63, 9.533], [2.454, 1.253, 5.58], [2.391, 5.047, 7.564], [5.206, 4.418, 8.122], [6.142, 6.025, 5.514], [7.576, 10.422, 7.243], [4.134, 2.239, 6.932], [9.669, 6.456, 3.497], [9.848, 1.324, 7.282], [9.672, 6.448, 1.245], [6.913, 4.003, 1.554], [9.503, 7.453, 9.276], [6.319, 3.088, 5.165], [5.294, 10.268, 1.463], [0.633, 3.242, 9.059], [2.061, 2.587, 0.929], [7.866, 9.2, 2.164], [0.43, 0.505, 9.971], [1.852, 5.367, 0.022], [4.648, 7.109, 7.801], [4.129, 4.601, 1.656], [9.553, 2.436, 0.902], [5.728, 5.541, 9.999], [5.813, 8.784, 5.702], [6.935, 8.224, 9.33], [6.936, 2.752, 8.084], [4.199, 7.367, 0.367], [3.833, 4.343, 4.532], [4.613, 2.166, 2.817], [1.13, 9.781, 2.24], [0.323, 6.206, 5.461], [8.488, 4.624, 6.332]]}}, "run_times": ["melt and quenches on learned NEPs in LAMMPS, and an anneal on PET-MAD-S 1.6, 6 runs (120 to 121 atoms): 3,690 to 3,866 s each on 4 vCPUs (Intel Xeon).", "r²SCAN+rVV10 relaxation in VASP, 5 runs (120 to 121 atoms): 420 to 1,811 s each on 16 vCPUs (AMD EPYC).", "r²SCAN response to a field in VASP, 4 runs (120 to 121 atoms): 717 to 1,228 s each on 16 vCPUs (AMD EPYC).", "r²SCAN+rVV10 force constants in VASP, 4 runs (120 to 121 atoms): 437 to 1,048 s each on 16 vCPUs (AMD EPYC, Intel Xeon).", "r²SCAN+rVV10 elastic constants in VASP, 5 runs (120 to 121 atoms): 837 to 1,407 s each on 16 vCPUs (AMD EPYC).", "HSE06 levels in VASP, 4 runs (120 to 121 atoms): 96 to 129 s each on 16 vCPUs (AMD EPYC, Intel Xeon).", "r²SCAN optical spectrum in VASP, 4 runs (120 to 121 atoms): 371 to 505 s each on 16 vCPUs (AMD EPYC, Intel Xeon)."]}